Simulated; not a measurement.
{"formula": "PbHfO3", "space_group": "Pbam", "property": "relaxed structure and ground state", "method": {"name": "AM05", "program": "VASP 6.6.1", "in_general": "The crystal is relaxed with density functional theory in VASP, a plane-wave PAW code, using AM05, a GGA functional, with spin. DFT starts from a learned potential's guess (PET-MAD or PET-OMat) where that lies near the starting structure, and from the starting structure too where the guess goes far. A few collinear magnetic orders are tried wherever a moment survives, and the relaxation keeps the starting symmetry unless such an order lowers it. All this is at 0 K, for perfectly ordered crystals, without zero-point energy, spin–orbit coupling, a Hubbard U or long-range dispersion forces. VASP gives the energies, forces and stresses, and our own optimiser moves the atoms and the cell, with the stress corrected for the finite cutoff.", "caveats": ["Spin–orbit coupling, which is left out, may narrow this gap. In our tests on 186 insulators with lead, pooled over methods from PBE and r²SCAN to hybrids and G₀W₀, it took 0.3 eV off the gap in the median, and up to 1.4."]}, "structure": {"cell": {"a": 5.855, "b": 11.704, "c": 8.168}, "sites": [["Pb", "4g", 0.2076, 0.1296, 0], ["Pb", "4h", 0.2013, 0.1241, 0.5], ["Hf", "8i", 0.2421, 0.376, 0.2504], ["O", "4e", 0, 0, 0.2929], ["O", "4f", 0, 0.5, 0.2698], ["O", "4g", 0.2055, 0.9028, 0], ["O", "4h", 0.2279, 0.8455, 0.5], ["O", "8i", 0.0277, 0.2395, 0.2213]], "relaxed_in": "AM05", "starting_structure": "a measured one from the Crystallography Open Database", "before_relaxation": {"space_group": "Pbam", "cell": {"a": 5.84, "b": 11.706, "c": 8.175}, "sites": [["Pb", "4g", 0.2072, 0.1298, 0], ["Pb", "4h", 0.2114, 0.1232, 0.5], ["Hf", "8i", 0.2421, 0.3745, 0.2545], ["O", "4e", 0, 0, 0.2932], ["O", "4f", 0, 0.5, 0.265], ["O", "4g", 0.1996, 0.9017, 0], ["O", "4h", 0.2329, 0.8439, 0.5], ["O", "8i", 0.028, 0.241, 0.219]]}}, "values": {"volume_Å3_per_atom": 13.99, "density_g_per_cm3": 10.29, "band_gap_eV": 2.76, "least_direct_gap_eV": 2.76, "magnetic_order": "none"}, "measured": ["Measured at an unlisted temperature: a = 5.840 Å, b = 11.706 Å and c = 8.175 Å (Philosophical Magazine, Part A 79, 847, 1999; COD 1521291). The relaxed volume is 0.1% larger. In the measured cell, the relaxed fractional coordinates put every atom within 0.06 Å of its measured place."], "notes_on_the_results": {"notes": ["Relaxed PbHfO₃: space group Pbam, 40 atoms in the primitive cell, 13.99 Å³ per atom, 10.29 g/cm³", "Neighbours: Pb1 has 4 O (1 at 2.45, 2 at 2.46 and 1 at 2.65 Å) [PbO₄, all to one side, with angles of 70, 81, 95 and 121°; 4 more O at 3.02 to 3.08 Å]. Pb2 has 8 O at 2.52 to 2.95 Å [2 more O at 3.26 to 3.36 Å]. Hf has 6 O at 2.04 to 2.16 Å [HfO₆ octahedron, angles 83 to 98°]. O1, O3 and O4 have 2 Hf at 2.08 to 2.12 Å (156 to 161° apart) and 2 Pb at 2.45 to 2.65 Å. O2 has 2 Hf at 2.04 Å (171° apart) and 2 Pb at 2.95 Å. O5 has 2 Hf at 2.05 and 2.16 Å (162° apart) and 2 Pb at 2.46 and 2.84 Å. The shortest Pb–Hf distance is 3.37 Å and Pb–Pb 3.74 Å.", "Elemental O couldn't be calculated in AM05, so there is no formation energy.", "Magnetism: no moments survive from a start with parallel spins.", "Band gap (AM05): 2.76 eV, direct, at Γ. Spin–orbit coupling, which is left out, may narrow this gap. In our tests on 186 insulators with lead, pooled over methods from PBE and r²SCAN to hybrids and G₀W₀, it took 0.3 eV off the gap in the median, and up to 1.4."]}, "run_times": {"this_calculation": ["The learned potential PET-MAD, first guess at the structure, which DFT may not use (40 atoms): 22 s on 4 vCPUs (AMD EPYC).", "VASP, AM05 single point, 2 runs (40 atoms): 4.2 min (12 k-points, spin-polarised, light settings) and 7.8 min (36 k-points) on 32 vCPUs (AMD EPYC).", "The learned potential PET-OMat, finite-difference Hessian to precondition DFT's relaxation (40 atoms): 14 s on 4 vCPUs (AMD EPYC).", "VASP, AM05 relaxation (40 atoms, 12 k-points, 3 steps): 11 min on 32 vCPUs (AMD EPYC).", "VASP, AM05 single point with band energies (40 atoms, 16 k-points, bands at 62 k-points): 11 min on 32 vCPUs (Intel Xeon).", "Together these used 18 vCPU-hours."]}}